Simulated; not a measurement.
{"formula": "HfNH", "space_group": "F-43m", "property": "spin–orbit splittings at the band edges", "method": {"name": "r²SCAN with spin–orbit coupling", "program": "dft", "known_error": "In our tests on 11 semiconductors with no atom heavier than tellurium, r²SCAN's split-off energies were typically 5% under the measured ones (in Carrier and Wei, arXiv:cond-mat/0403409), while its gaps are usually too narrow, and its spin splittings have had only one test against measurement (Sakano et al., arXiv:1205.3005)."}, "notes": ["The bands, and so the gap, were made self-consistent with spin–orbit coupling, with no atom moved.", "Coordinates of k are in the reciprocal axes of the conventional cell.", "The remaining notes are on the crystal's structure and ground state.", "The gap in r²SCAN is typically 20 to 30% too narrow, by our tests."], "structure": {"cell": {"a": 4.956}, "sites": [["Hf", "4a", 0, 0, 0], ["N", "4c", 0.25, 0.25, 0.25], ["H", "4d", 0.75, 0.75, 0.75]], "relaxed_in": "r²SCAN", "starting_structure": "a calculated one from the Open Quantum Materials Database"}, "values": {"r²SCAN_gap_without_the_coupling_eV": 2.4, "r²SCAN_gap_with_the_coupling_eV": 2.4, "valence_top_at": "near k = (0.36, 0.35, 0.33)", "conduction_bottom_at": "near k = (0.39, 0, 0)", "valence_spin_splitting_meV": 6, "conduction_spin_splitting_meV": 0}, "ground_state": {"method": "r²SCAN", "program": "dft", "energy_above_hull_meV_per_atom": 0, "magnetic_order": "none"}, "notes_on_the_results": {"notes": ["Without the coupling, neither edge is a threefold level that lies clear of the other bands, so no split-off energy is given.", "Spins at the valence edge: the band's two branches lie 5.6 meV apart. The edge is a valley away from the k-points at which time reversal makes them meet, so it has no linear coefficient.", "Spins at the conduction edge: the band's two branches lie within 1 meV of each other. The edge is a valley away from the k-points at which time reversal makes them meet, so it has no linear coefficient."]}, "run_times": {"this_property": ["r²SCAN+SOC single point with band energies (3 atoms, 7×7×7 k-mesh, with a search for the band edges over many further k-points): 6 s on 4 vCPUs (AMD EPYC)."]}}